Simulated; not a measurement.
{"formula": "ZrGeTe4", "space_group": "Cmc2_1", "property": "relaxed structure and ground state", "method": {"name": "vdW-DF3-opt2", "program": "VASP 6.6.1", "in_general": "The crystal is relaxed with density functional theory in VASP, a plane-wave PAW code, using vdW-DF3-opt2, a nonlocal van der Waals functional, with spin. DFT starts from a learned potential's guess (PET-MAD or PET-OMat) where that lies near the starting structure, and from the starting structure too where the guess goes far. A few collinear magnetic orders are tried wherever a moment survives, and the relaxation keeps the starting symmetry unless such an order lowers it. All this is at 0 K, for perfectly ordered crystals, without zero-point energy, spin–orbit coupling or a Hubbard U. VASP gives the energies, forces and stresses, and our own optimiser moves the atoms and the cell, with the stress corrected for the finite cutoff.", "caveats": ["Spin–orbit coupling, which is left out, may narrow or close this gap. In our tests on 257 tellurides, pooled over methods from PBE and r²SCAN to hybrids and G₀W₀, it took 0.2 eV off the gap in the median, and up to 0.6."]}, "structure": {"cell": {"a": 3.992, "b": 15.976, "c": 11.036}, "sites": [["Zr", "4a", 0, 0.151, 0], ["Ge", "4a", 0, 0.2719, 0.1894], ["Te", "4a", 0, 0.1171, 0.7269], ["Te", "4a", 0, 0.2207, 0.4255], ["Te", "4a", 0, 0.3996, 0.689], ["Te", "4a", 0, 0.4852, 0.4693]], "relaxed_in": "vdW-DF3-opt2", "starting_structure": "a measured one from the Crystallography Open Database", "before_relaxation": {"space_group": "Cmc2_1", "cell": {"a": 3.979, "b": 15.93, "c": 10.996}, "sites": [["Zr", "4a", 0, 0.1516, 0], ["Ge", "4a", 0, 0.2722, 0.1904], ["Te", "4a", 0, 0.1187, 0.7267], ["Te", "4a", 0, 0.221, 0.4236], ["Te", "4a", 0, 0.4, 0.6875], ["Te", "4a", 0, 0.4846, 0.4709]]}}, "values": {"volume_Å3_per_atom": 29.33, "density_g_per_cm3": 6.36, "formation_energy_eV_per_atom": -0.517, "band_gap_eV": 0.17, "least_direct_gap_eV": 0.24, "magnetic_order": "none"}, "measured": ["Measured at 150 K: a = 3.979 Å, b = 15.930 Å and c = 10.996 Å (Lee et al., Acta Crystallographica E, 2007; COD 2215468). The relaxed volume is 1.0% larger. In the measured cell, the relaxed fractional coordinates put every atom within 0.03 Å of its measured place."], "notes_on_the_results": {"notes": ["Relaxed ZrGeTe₄: space group Cmc2_1, 12 atoms in the primitive cell, 29.33 Å³ per atom, 6.36 g/cm³", "Neighbours: Zr has 1 Ge at 2.85 Å and 7 Te at 2.97 to 3.06 Å. Ge has 5 Te (2 at 2.70, 1 at 2.73 and 2 at 3.39 Å) and 1 Zr at 2.85 Å [2 more Te at 3.53 Å]. Te1 has 2 Ge at 2.70 Å (95° apart) and 1 Zr at 3.06 Å. Te2 has 1 Ge at 2.73 Å and 2 Zr at 2.98 Å. Te3 has 1 Te at 2.78 Å, 2 Zr at 3.00 Å and 2 Ge at 3.39 Å. Te4 has 1 Te at 2.78 Å and 2 Zr at 2.97 Å. The shortest Zr–Zr distance is 3.99 Å and Ge–Ge 3.99 Å.", "The strongest bonds, judged by their lengths, form layers, and the shortest contact between those is Te–Te at 3.60 Å.", "DFT ends in this structure both from the starting structure and from a learned potential's guess.", "Formation energy: −0.517 eV per atom, from hcp Zr (space group P6_3/mmc), Ge (space group Fd-3m) and trigonal Te (space group P3_121).", "Magnetism: no moments survive from a start with parallel spins.", "Band gap (vdW-DF3-opt2): 0.17 eV, indirect, from the zone-boundary point k = (0, 1, 0) to the zone-boundary point k = (0, 0, 0.5). The least direct gap is 0.24 eV, at the zone-boundary point k = (0, 1, 0). Spin–orbit coupling, which is left out, may narrow or close this gap. In our tests on 257 tellurides, pooled over methods from PBE and r²SCAN to hybrids and G₀W₀, it took 0.2 eV off the gap in the median, and up to 0.6. Here k is in the reciprocal axes of the conventional cell."]}, "run_times": {"this_calculation": ["VASP, vdW-DF3-opt2 single point, 4 runs (12 atoms): from 69 s (20 k-points, spin-polarised, light settings) to 1.9 min (80 k-points) on 16 vCPUs (AMD EPYC), summing to 5.7 min.", "The learned potential PET-OMat, finite-difference Hessian to precondition DFT's relaxation, 3 runs (12 atoms): 9 to 11 s each on 4 vCPUs (AMD EPYC), summing to 31 s.", "VASP, vdW-DF3-opt2 relaxation, 3 runs (12 atoms): from 4.5 min (20 k-points, 4 steps) to 8.3 min (48 k-points, 5 steps) on 16 vCPUs (AMD EPYC), summing to 18 min.", "VASP, vdW-DF3-opt2 single point with band energies (12 atoms, 80 k-points, bands at 119 k-points): 4.9 min on 16 vCPUs (AMD EPYC).", "Together these used 7.6 vCPU-hours."]}}